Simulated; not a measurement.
{"formula": "Sc3Ni2Al", "space_group": "P4/mmm", "property": "optical response and colour of a metal", "method": {"name": "r²SCAN", "program": "dft", "known_error": "In our tests on 21 metals, its reflectance near 633 nm missed the measured one by 4 percentage points in the median, but by 19 to 28 in copper, TiN and AuAl₂, and in an earlier test by 38 in VN."}, "notes": ["The spectrum is that of independent particles, without local fields or spin–orbit coupling. The free electrons' damping isn't calculated, but taken as 0.1 eV. The transitions between bands are smeared by 0.1 eV, and their lifetimes, which would smooth peaks and dips, are left out.", "A reflectance is a flat surface's at normal incidence, and the colour is that of its mirror reflection in daylight. They and ε are means over polarisations. The film is free-standing and has that mean ε, and the sunlight is AM1.5G. The sphere is far smaller than the wavelength, and a value for a range is a mean over photon energy. The dip is the lowest clear local minimum from 390 to 750 nm, and its place is only rough.", "The lowest plasmon is taken as the first energy at which ε₁ rises through zero with an ε₂ under 2, or under 5 if that zero is sharp. The strongest peak of energy loss can lie far higher. Over 8 eV ε₁ often grazes zero, so the plasmon can be many eV wide, and another zero could have counted. Its energy hasn't been tested against measurement."], "values": {"unscreened_plasma_energy_of_free_electrons_eV": 4.98, "least_unscreened_plasma_energy_over_polarisations_eV": 4.42, "polarisation_of_plasmon_and_onset": "across c", "lowest_plasmon_eV": 13.74, "interband_onset_eV": null, "reflectance_percent": {"450 nm": 42, "550 nm": 43, "633 nm": 46, "650 nm": 47}, "permittivity_at_633_nm": {"ε1": 0.26, "ε2": 13}, "dip_in_reflectance": {"wavelength_nm": 480, "reflectance_percent": 42}, "interband_ε2": {"0.5 eV": 46, "0.75 eV": 24, "1 eV": 17, "1.25 eV": 14, "1.5 eV": 13, "2 eV": 12, "3 eV": 14, "5 eV": 9.1}, "colour_CIELAB": {"L*": 72, "a*": 1, "b*": 1, "C*": 2}, "sunlight_absorbed_by_an_opaque_piece_percent": 45, "daylight_through_a_10_nm_film_percent": 35, "width_of_hyperbolic_range_eV": 0.0, "absorption_of_a_small_sphere_in_water_um2_per_um3": {"400 to 700 nm": 17, "700 to 1350 nm": 8.6}, "mean_interband_ε2_from_800_to_2500_nm": 21}, "structure": {"cell": {"a": 3.181, "c": 10.017}, "sites": [["Sc", "1a", 0, 0, 0], ["Sc", "2g", 0, 0, 0.3087], ["Ni", "2h", 0.5, 0.5, 0.1601], ["Al", "1d", 0.5, 0.5, 0.5]], "relaxed_in": "r²SCAN", "starting_structure": "a calculated one from the Alexandria database"}, "ground_state": {"method": "r²SCAN", "program": "dft", "energy_above_hull_meV_per_atom": 36, "magnetic_order": "none"}, "notes_on_the_results": {"notes": ["The free electrons' plasma energy is 4.98 eV (5.2 across c and 4.4 along c). The plasmon is given for light polarised across c, where the crystal conducts best. That polarisation's ε₁ first rises through zero at 1.59 eV, but with an ε₂ of 14 that is too damped to count as a plasmon. The lowest zero that is sharp, or has little loss, is the plasmon at 13.74 eV.", "For light polarised across c, the ε₂ of the transitions between bands is already over 1 at 0.3 eV, the lowest energy that is looked at, so no onset is given. A clear window, in which it stays under 1 just above the plasmon, is looked for only where the plasmon lies under 5 eV.", "At 633 nm, depending on the polarisation, it reflects 44% across c and 49% along c, a contrast of 5 points.", "The absorption of a small sphere of it in water has no strong, clear peak between 0.5 and 5 eV, but rises to 59 μm² per μm³ by 5 eV. The sphere's plasmon needs ε₁ near −3.5 and a small ε₂.", "From 1.98 eV to 2.30 eV, ε₁ is negative for one polarisation and positive for another, and that is the widest of several such stretches. But to count as hyperbolic it has to be larger in size than ε₂ in both, and no such range is 0.05 eV wide. Within that stretch it comes nearest at 2.12 eV, where ε is 2.8 + 11i across c and −0.73 + 14i along c.", "The remaining notes are on the crystal's structure and ground state.", "Another structure of this formula, one built by analogy with a form of Mg₃Ni₂Ga, in space group Fd-3m, lies 32 meV per atom below the crystal."]}, "run_times": {"this_property": ["r²SCAN single point with independent-particle optics (6 atoms, 588 k-points, 147-point k-mesh for the optics, 95 bands, k·p interpolation between the k-points): 56 s on 4 vCPUs (Intel Xeon)."]}}